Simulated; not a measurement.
{"formula": "Y2Cu4AgGa3", "space_group": "P-4m2", "property": "plasma frequency and Fermi velocity", "method": {"name": "r²SCAN", "program": "The DFT code and BoltzTraP2 26.3.1", "known_error": "In our tests on 28 metals, its plasma frequencies missed the measured ones by 13% in the median and were mostly too high, most of all in the magnets Fe and FeSn, at 1.7 and 2.6 times the measured."}, "notes": ["BoltzTraP2 interpolated the bands from 1887 irreducible k-points. The sums over the Fermi surface are at 300 K, without spin–orbit coupling. The plasma frequency is Drude's, unscreened. All electrons are taken to have one mean free path λ, which isn't calculated. Correlations that make electrons heavier are left out."], "structure": {"cell": {"a": 4.084, "c": 10.327}, "sites": [["Y", "2g", 0, 0.5, 0.2386], ["Cu", "1a", 0, 0, 0], ["Cu", "1b", 0.5, 0.5, 0], ["Cu", "2g", 0, 0.5, 0.6455], ["Ag", "1c", 0.5, 0.5, 0.5], ["Ga", "1d", 0, 0, 0.5], ["Ga", "2g", 0, 0.5, 0.8741]], "relaxed_in": "r²SCAN", "starting_structure": "a calculated one from the Alexandria database"}, "values": {"plasma_frequency_eV": 5.19, "rms_fermi_velocity_1e5_m_per_s": 5.76, "resistivity_times_mean_free_path_1e-16_ohm_m2": 11.0, "lowest_plasma_frequency_eV": 3.67, "highest_plasma_frequency_eV": 5.81, "resistivity_times_mean_free_path_along_best_axis_1e-16_ohm_m2": 8.73, "resistivity_times_mean_free_path_along_worst_axis_1e-16_ohm_m2": 22.3}, "ground_state": {"method": "r²SCAN", "program": "dft", "energy_above_hull_meV_per_atom": 56, "magnetic_order": "none"}, "notes_on_the_results": {"notes": ["The plasma frequency is 5.81 eV in the ab plane and 3.67 along c, with a root mean square of 5.19. On their own k-mesh, these sums have 0.54 states per eV and atom at the Fermi level.", "The resistivity times λ is 8.73 × 10⁻¹⁶ Ω m² in the ab plane and 22.3 along c, with a harmonic mean of 11.0."]}, "run_times": {"this_property": ["r²SCAN single point with band energies (10 atoms, 256 k-points, bands at 50 k-points): 27 s on 4 vCPUs (AMD EPYC).", "r²SCAN single point with band energies, 9 runs (10 atoms, 256 k-points): from 11 s (bands at 126 k-points) to 38 s (bands at 943 k-points) on 16 vCPUs (AMD EPYC), summing to 4.0 min.", "BoltzTraP2, band interpolation and Boltzmann transport, 5 runs (10 atoms, 8 bands): from 6 s (50 irreducible k-points) to 28 s (1,887 irreducible k-points) on 4 vCPUs (AMD EPYC), summing to 57 s.", "Together these used 70 vCPU-minutes."]}}